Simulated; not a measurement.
{"material": "amorphous SiO₂/largely crystalline HfO₂ with an oxide layer of 75% Tl and 25% Ti", "family": "dipole layers between amorphous silica and largely crystalline hafnia", "design": {"dopant": "Tl", "codopant": "Ti", "share": 25}, "added_cations_1e14_per_cm2": {"Ti": 1.81, "Tl": 5.44}, "method": "Learned potentials made this structure. NEP89 quenched the two films, and PET-MAD relaxed them, and then, with every mass set to 25 u, melted the middle of the stack at 5000 K, held it at 3200 K for 4.5 ps, cooled it to 1400 K in 9 ps and then to 100 K, and relaxed it. r²SCAN at 500 eV (PAW, Γ point, dipole correction) then relaxed it for up to 12 steps, towards 0.12 eV/Å. Atoms tagged 0 stayed where the potentials put them, and those tagged 2 moved as one body. The undoped stacks' and crystalline oxides' values were calculated beforehand in the DFT code, with the same PAW files. A threshold shift is the vacuum step of a blank, which is the same stack with a layer of HfO₂, less this stack's.", "check_against_measurements": "This method missed its check: for six elements, differences between mean shifts were 0.32 V off, where 0.25 was allowed and predicting no change gives 0.44. That supports a large change's direction, and not its size. The other quantities are unchecked. Measured with Ti alone, in other stacks: about +0.25 V for 1 nm of its oxide (Maeng et al., Applied Physics Letters 96, 082905, 2010). No measured shift was compared for Tl.", "limits": "There is no silicon channel, gate metal or fixed charge, and the layer was put at the interface by hand. The potentials have no explicit long-range electrostatics. PET-MAD's energies favour large dipoles more than r²SCAN's do, so it probably exaggerates differences between layers. The slab's free faces can set its gap. The melt's height is fixed by an assumed volume for each oxide, which the added thickness mostly repeats.", "note": "This is one small glass. Its step scatters from glass to glass by 0.6 to 1.2 V, depending on the layer, so only the mean of many is a prediction. A state's shares are as the DFT code divides it among the atoms, and another division would give other shares.", "zero_of_the_shifts": "The blank only adds HfO₂ to HfO₂, which should shift nothing, yet its vacuum step lies 0.26 ± 0.05 V from that of the stack with no layer, for an unknown cause. So the zero of these shifts is unsure by about that much, and those from the blank were mostly more negative than the measured ones.", "threshold_shift_of_all_cells_V": {"mean": -0.962, "standard_error": 0.072, "cells": 125, "mean_from_the_stack_with_no_layer": -0.69}, "r2SCAN": {"vacuum_step_hafnia_less_silica_eV": -1.997, "slab_gap_eV": 2.527, "highest_filled_state_shares": {"O": 0.59, "Si": 0.03, "Hf": 0.0, "Tl": 0.37, "Ti": 0.0}, "lowest_empty_state_shares": {"O": 0.2, "Si": 0.01, "Hf": 0.03, "Tl": 0.01, "Ti": 0.76}, "threshold_shift_V": 0.38, "largest_force_left_eV_per_angstrom": 0.097, "dopants": {"Ti": {"effective_coordination_number": 3.96, "oxygen_bond_angstrom": 1.82, "share_of_its_oxygens_on_Si": 0.43, "share_of_its_oxygens_on_Hf": 0.43}, "Tl": {"effective_coordination_number": 3.01, "oxygen_bond_angstrom": 2.546, "share_of_its_oxygens_on_Si": 0.78, "share_of_its_oxygens_on_Hf": 0.33}}, "Si_O_Si_bridges": 41, "oxygens_on_one_Si": 14, "O_O_bonds": 0}, "structure_from_the_learned_potentials": {"cell_angstrom": [10.5, 10.5, 29.0], "elements": "O O O O Si O Si O O O O O Si O O Si Si Si O Si Si O O O Si O Si O O Si O O O Si O O O O O Si Si O O Si O O O O O Si Si O O O O O O Si Si O Si O O O Si Si O O Si O O Si O O Hf Hf O O O O O O O O O Hf Hf O Hf O Hf Hf Hf Hf O O Hf O Hf O O O O O O O O Hf Hf O Hf Hf Hf O O O Hf O O O O O O Hf O Hf O O O O O O Hf Hf O O O Hf O O O O Hf Hf Tl O Tl O O Tl Tl O Tl Ti Tl O Ti O O", "tags": "101100001101111010111001000011101101111100010001011101000000111001010010112112121122211212111222212212111212222211222221211211111212212111122212111111111111111", "positions_angstrom": [[4.481, 8.126, 10.068], [8.443, 6.073, 7.755], [7.09, 8.605, 13.527], [5.216, 10.006, 11.806], [9.724, 2.888, 8.236], [2.887, 0.908, 7.941], [4.263, 3.494, 6.908], [10.034, 6.24, 5.745], [0.491, 8.947, 10.216], [9.026, 7.985, 11.792], [4.219, 4.968, 6.242], [10.382, 6.489, 10.032], [3.452, 1.824, 9.236], [5.38, 5.642, 10.134], [3.703, 7.88, 12.565], [7.697, 0.242, 5.766], [0.838, 2.601, 16.412], [8.454, 5.959, 6.122], [7.097, 3.783, 11.036], [2.605, 6.715, 12.234], [6.788, 5.375, 10.913], [3.634, 6.554, 8.103], [2.22, 6.694, 5.939], [0.169, 3.223, 17.813], [1.938, 1.7, 6.854], [7.77, 4.581, 5.531], [6.352, 8.117, 6.025], [4.83, 7.526, 5.881], [8.002, 5.934, 10.082], [5.94, 0.37, 10.634], [9.243, 2.498, 12.136], [3.028, 2.708, 6.152], [8.901, 8.742, 8.808], [9.25, 5.762, 9.12], [8.655, 2.882, 7.049], [8.92, 2.204, 9.516], [2.698, 9.845, 11.097], [6.939, 6.197, 12.331], [2.417, 2.157, 10.393], [8.165, 2.492, 10.975], [7.491, 9.409, 8.409], [9.236, 10.458, 5.322], [0.541, 7.594, 7.84], [6.173, 3.144, 16.547], [6.641, 9.567, 5.293], [3.904, 3.24, 8.501], [10.012, 4.357, 8.871], [6.741, 9.822, 9.729], [6.643, 8.289, 7.608], [4.119, 6.598, 9.68], [7.928, 7.421, 12.905], [1.047, 7.274, 12.268], [7.672, 0.173, 7.4], [2.472, 9.232, 16.837], [0.144, 10.117, 7.607], [0.609, 8.67, 5.438], [5.844, 3.1, 6.737], [0.024, 8.908, 8.688], [0.727, 7.261, 6.239], [7.322, 1.73, 5.214], [10.458, 7.687, 11.117], [2.735, 5.583, 13.394], [2.903, 6.162, 10.719], [1.306, 0.767, 5.682], [0.179, 10.134, 5.977], [3.988, 9.013, 11.364], [0.671, 2.4, 7.655], [8.976, 6.87, 14.06], [3.73, 6.478, 6.506], [7.495, 7.1, 5.48], [4.862, 1.174, 9.761], [7.357, 3.101, 6.12], [7.507, 8.772, 19.897], [2.868, 3.276, 18.824], [7.408, 7.051, 23.358], [1.03, 3.69, 19.638], [0.759, 9.395, 14.354], [8.555, 1.801, 23.786], [7.743, 1.958, 19.758], [8.882, 3.553, 21.973], [0.03, 1.808, 20.004], [10.138, 8.825, 20.136], [3.305, 5.298, 23.784], [0.908, 3.548, 21.78], [0.869, 8.801, 23.739], [1.054, 10.353, 19.752], [9.019, 1.656, 18.187], [8.557, 8.799, 23.786], [6.536, 3.64, 19.741], [6.156, 3.553, 21.774], [3.698, 8.965, 18.417], [3.981, 1.725, 18.057], [0.72, 6.994, 19.667], [7.408, 3.551, 23.36], [3.311, 8.805, 23.782], [6.115, 8.803, 23.727], [4.747, 8.803, 22.253], [1.003, 6.675, 15.456], [9.999, 8.802, 22.264], [3.31, 1.802, 23.782], [7.439, 5.344, 19.538], [3.627, 3.551, 21.965], [7.864, 0.04, 18.054], [10.088, 7.117, 18.138], [2.79, 0.411, 19.044], [3.631, 7.052, 21.973], [6.319, 4.166, 15.353], [4.747, 1.803, 22.253], [7.411, 0.05, 23.359], [0.866, 1.803, 23.741], [9.998, 1.802, 22.265], [2.16, 3.55, 23.363], [6.43, 0.036, 19.62], [5.107, 10.409, 18.062], [8.88, 7.054, 21.968], [6.11, 5.302, 23.73], [2.16, 7.051, 23.364], [6.157, 7.05, 21.772], [0.91, 7.054, 21.779], [2.06, 5.581, 19.156], [3.63, 0.054, 21.966], [10.287, 5.183, 20.183], [7.637, 2.767, 17.206], [2.165, 0.051, 23.365], [4.937, 5.21, 20.117], [6.346, 7.087, 19.518], [9.712, 8.86, 16.232], [10.45, 10.47, 18.086], [5.104, 1.825, 19.921], [0.863, 5.306, 23.731], [4.587, 7.092, 18.256], [8.553, 5.304, 23.783], [4.744, 5.301, 22.255], [3.824, 5.186, 18.352], [6.114, 1.804, 23.726], [4.991, 8.886, 20.132], [2.106, 1.584, 16.66], [8.827, 8.669, 18.245], [5.409, 3.782, 17.96], [8.883, 0.051, 21.974], [0.909, 0.05, 21.784], [6.158, 0.051, 21.773], [0.912, 10.226, 16.196], [9.994, 5.305, 22.259], [2.067, 0.975, 12.469], [3.343, 5.225, 16.38], [0.879, 3.811, 11.428], [7.07, 1.306, 11.307], [10.169, 1.527, 16.022], [8.541, 5.468, 16.581], [5.12, 3.488, 13.442], [2.119, 8.517, 19.597], [8.386, 0.777, 13.807], [10.329, 7.894, 14.799], [5.376, 8.228, 15.022], [1.135, 3.759, 15.347], [2.097, 5.308, 15.129], [5.098, 1.952, 16.338], [7.309, 7.487, 17.751]]}, "structure_after_r2SCAN": {"cell_angstrom": [10.5, 10.5, 29.0], "elements": "O O O O Si O Si O O O O O Si O O Si Si Si O Si Si O O O Si O Si O O Si O O O Si O O O O O Si Si O O Si O O O O O Si Si O O O O O O Si Si O Si O O O Si Si O O Si O O Si O O Hf Hf O O O O O O O O O Hf Hf O Hf O Hf Hf Hf Hf O O Hf O Hf O O O O O O O O Hf Hf O Hf Hf Hf O O O Hf O O O O O O Hf O Hf O O O O O O Hf Hf O O O Hf O O O O Hf Hf Tl O Tl O O Tl Tl O Tl Ti Tl O Ti O O", "tags": "101100001101111010111001000011101101111100010001011101000000111001010010112112121122211212111222212212111212222211222221211211111212212111122212111111111111111", "positions_angstrom": [[4.401, 8.158, 10.063], [8.443, 6.073, 7.755], [7.175, 8.532, 13.533], [5.215, 9.974, 11.817], [9.724, 2.888, 8.236], [2.887, 0.908, 7.941], [4.263, 3.494, 6.908], [10.034, 6.24, 5.745], [0.521, 8.924, 10.211], [9.095, 7.94, 11.812], [4.219, 4.968, 6.242], [10.427, 6.47, 10.012], [3.45, 1.82, 9.231], [5.419, 5.703, 10.066], [3.748, 7.776, 12.566], [7.697, 0.242, 5.766], [0.866, 2.336, 16.266], [8.454, 5.959, 6.122], [7.062, 3.785, 10.935], [2.655, 6.617, 12.211], [6.798, 5.387, 10.86], [3.634, 6.554, 8.103], [2.22, 6.694, 5.939], [0.199, 2.886, 17.691], [1.938, 1.7, 6.854], [7.77, 4.581, 5.531], [6.352, 8.117, 6.025], [4.83, 7.526, 5.881], [8.052, 5.952, 10.1], [5.921, 0.34, 10.632], [9.173, 2.546, 12.13], [3.028, 2.708, 6.152], [8.904, 8.749, 8.822], [9.272, 5.771, 9.108], [8.655, 2.882, 7.049], [8.926, 2.193, 9.511], [2.653, 9.803, 11.284], [6.933, 6.164, 12.3], [2.417, 2.125, 10.396], [8.13, 2.498, 10.943], [7.491, 9.409, 8.409], [9.236, 10.458, 5.322], [0.541, 7.594, 7.84], [6.24, 2.772, 16.456], [6.641, 9.567, 5.293], [3.904, 3.24, 8.501], [10.012, 4.357, 8.871], [6.741, 9.801, 9.738], [6.643, 8.289, 7.608], [4.12, 6.617, 9.661], [7.967, 7.337, 12.88], [1.09, 7.176, 12.261], [7.672, 0.173, 7.4], [2.531, 9.001, 16.688], [0.144, 10.117, 7.607], [0.609, 8.67, 5.438], [5.844, 3.1, 6.737], [0.024, 8.908, 8.688], [0.727, 7.261, 6.239], [7.322, 1.73, 5.214], [10.515, 7.651, 11.109], [2.797, 5.413, 13.295], [2.929, 6.108, 10.684], [1.306, 0.767, 5.682], [0.179, 10.134, 5.977], [3.966, 8.98, 11.419], [0.671, 2.4, 7.655], [9.001, 6.674, 13.981], [3.73, 6.478, 6.506], [7.495, 7.1, 5.48], [4.836, 1.13, 9.758], [7.357, 3.101, 6.12], [7.56, 8.386, 19.715], [2.928, 2.922, 18.706], [7.475, 6.67, 23.18], [1.101, 3.342, 19.479], [0.818, 9.216, 14.191], [8.623, 1.421, 23.608], [7.815, 1.513, 19.735], [8.949, 3.172, 21.795], [0.072, 1.44, 19.861], [10.181, 8.453, 19.951], [3.372, 4.917, 23.605], [0.975, 3.168, 21.602], [0.936, 8.42, 23.56], [1.125, 9.959, 19.577], [9.092, 1.296, 18.164], [8.624, 8.419, 23.608], [6.606, 3.229, 19.514], [6.223, 3.173, 21.595], [3.755, 8.599, 18.231], [4.014, 1.365, 17.893], [0.737, 6.623, 19.476], [7.475, 3.171, 23.181], [3.378, 8.424, 23.604], [6.182, 8.422, 23.549], [4.814, 8.423, 22.074], [1.107, 6.472, 15.322], [10.066, 8.421, 22.086], [3.378, 1.421, 23.604], [7.472, 4.959, 19.383], [3.694, 3.171, 21.787], [7.932, -0.302, 17.904], [10.127, 6.755, 17.934], [2.862, 0.059, 18.92], [3.699, 6.671, 21.795], [6.534, 3.705, 15.22], [4.814, 1.423, 22.074], [7.478, -0.331, 23.181], [0.934, 1.422, 23.562], [10.066, 1.422, 22.087], [2.228, 3.169, 23.185], [6.487, -0.346, 19.456], [5.161, 10.046, 17.904], [8.947, 6.674, 21.79], [6.178, 4.922, 23.552], [2.228, 6.671, 23.185], [6.225, 6.669, 21.593], [0.977, 6.674, 21.601], [2.061, 5.215, 18.924], [3.698, -0.326, 21.788], [10.335, 4.821, 20.016], [7.61, 2.499, 17.358], [2.232, -0.33, 23.186], [4.988, 4.844, 19.937], [6.397, 6.701, 19.33], [9.818, 8.579, 16.072], [10.516, 10.17, 17.938], [5.174, 1.472, 19.727], [0.93, 4.925, 23.553], [4.633, 6.732, 18.082], [8.62, 4.924, 23.604], [4.812, 4.92, 22.076], [3.858, 4.84, 18.196], [6.182, 1.424, 23.548], [5.038, 8.513, 19.961], [2.162, 1.352, 16.511], [8.861, 8.294, 18.044], [5.382, 3.435, 17.771], [8.951, -0.329, 21.795], [0.976, -0.33, 21.605], [6.226, -0.33, 21.595], [0.962, 9.979, 16.035], [10.062, 4.924, 22.08], [2.138, 1.03, 12.541], [3.417, 4.897, 16.212], [0.844, 3.801, 11.357], [7.03, 1.318, 11.285], [10.22, 1.25, 15.848], [8.652, 5.072, 16.285], [5.206, 3.28, 13.312], [2.157, 8.134, 19.382], [8.422, 0.746, 13.714], [10.437, 7.673, 14.606], [5.44, 8.359, 14.999], [1.119, 3.544, 15.236], [2.144, 5.062, 15.008], [5.213, 1.552, 16.207], [7.352, 7.117, 17.562]]}, "run_times": ["melt and quench of 2 cells with the learned potential PET-MAD, 64 runs (159 atoms): 1,997 to 5,311 s each on 4 vCPUs (AMD EPYC, Intel Xeon).", "r²SCAN relaxation, 125 runs (159 atoms): 112 to 1,273 s each on 16 vCPUs (AMD EPYC, Intel Xeon).", "HSE06 single point, 4 runs (159 atoms): 459 to 720 s each on 16 vCPUs (AMD EPYC)."]}